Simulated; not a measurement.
{"formula": "BaGeO3", "space_group": "C2/c", "property": "lattice thermal conductivity", "of": {"temperature_K": 600}, "method": {"name": "the phonons' Boltzmann equation with three-phonon, four-phonon and isotope scattering, and wave-like tunnelling between branches, on forces from r²SCAN", "program": "The DFT code, phono3py 4.13 and FourPhonon 1.3, with our own scripts for the force constants", "known_error": "In our test of r²SCAN near 300 K on 7 crystals with such strongly damped phonons, it was typically a factor of 1.4 from the measured value, and mostly too low."}, "notes": ["The crystal is taken as perfectly ordered, and any mixing of its elements on one kind of site, as in a solid solution, would usually lower the conductivity, and greatly if their masses differ widely.", "The conductivity is a mean over directions, for the perfect lattice as it is at 0 K, whether or not that survives to this temperature.", "The force constants were fitted to the forces in 70 randomly displaced supercells, with Born charges found by perturbation theory with r²SCAN.", "The strongest bonds set the cubic forces' share, which says little of a loosely held atom.", "The carriers' medians are weighted by the heat that each mode carries, and that of the free path needn't be the product of the other two. These medians follow whichever modes still carry the heat, so more scattering can raise them.", "Branches are counted from the lowest at each wavevector.", "The phonons' mesh has 210 wavevectors, and a listed mode's share of the heat is that of all its equivalent wavevectors together. The modes nearest Γ also stand for the longer waves that the mesh misses, so their shares, and those of the lowest frequencies, depend on the mesh.", "Tunnelling between branches is in the conductivity, and is left out of the shares of the heat and of the medians.", "An element's sites are numbered in the order in which the structure lists them.", "Wavevectors q are in the reciprocal axes of the conventional cell.", "The remaining notes are on the crystal's structure and ground state.", "The gap in r²SCAN is typically 20 to 30% too narrow, by our tests."], "caution": "Some of these results are doubtful; see the notes after them.", "structure": {"cell": {"a": 13.221, "b": 7.651, "c": 11.681, "beta": 111.69}, "sites": [["Ba", "4c", 0.25, 0.25, 0], ["Ba", "8f", 0.0869, 0.2404, 0.4993], ["Ge", "4e", 0, 0.8319, 0.25], ["Ge", "8f", 0.1243, 0.4577, 0.2468], ["O", "4e", 0, 0.3635, 0.25], ["O", "8f", 0.0479, 0.069, 0.8919], ["O", "8f", 0.1093, 0.3078, 0.7484], ["O", "8f", 0.1253, 0.409, 0.1037], ["O", "8f", 0.2212, 0.4085, 0.3885]], "relaxed_in": "r²SCAN", "starting_structure": "a calculated one from the Alexandria database"}, "values": {"conductivity_W_per_m_K": 1.3, "conductivity_by_axis_W_per_m_K": {"a": 1.1, "b": 1.2, "c": 1.6}, "principal_conductivities_W_per_m_K": [1.1, 1.2, 1.7], "isotopically_pure_conductivity_W_per_m_K": 1.3, "conductivity_in_100_nm_grains_W_per_m_K": 1.1, "conductivity_by_axis_within_one_100_nm_grain_W_per_m_K": {"a": 0.97, "b": 0.94, "c": 1.4}, "frequency_below_which_heat_is_carried_in_100_nm_grains_cm-1": {"50%": 45, "90%": 141}, "percent_of_heat_by_the_lowest_three_branches_in_100_nm_grains": 68, "lattice_thermal_diffusivity_mm2_per_s": 0.63, "isochoric_heat_capacity_MJ_per_m3_K": 2.1, "heat_carriers": {"median_free_path_nm": 18, "median_speed_km_per_s": 2.3, "median_lifetime_ps": 5.3, "percent_of_heat_capacity_that_carries_half_the_heat": 0.46}, "frequency_below_which_heat_is_carried_cm-1": {"50%": 41, "90%": 119}, "percent_of_heat_by_frequency_cm-1": {"0 to 50": 67, "50 to 100": 21, "100 to 150": 5, "150 to 200": 1, "200 to 250": 0, "250 to 300": 1, "300 to 350": 1, "over 350": 5}, "percent_of_heat_by_branch": {"1": 30, "2": 21, "3": 23, "4": 3, "5": 7, "6": 1, "7 to 90": 16}, "modes_that_carry_the_most_heat": [{"branch": 3, "at": "q = (0, 0, 1/5)", "equivalent_wavevectors": 2, "frequency_cm-1": 32, "speed_km_per_s": 5.1, "lifetime_ps": 14, "percent_of_heat": 4.1}, {"branch": 3, "at": "q = (0, 1/7, 0)", "equivalent_wavevectors": 2, "frequency_cm-1": 26, "speed_km_per_s": 4.1, "lifetime_ps": 18, "percent_of_heat": 3.5}, {"branch": 1, "at": "q = (0, 1/7, 0)", "equivalent_wavevectors": 2, "frequency_cm-1": 15, "speed_km_per_s": 2.3, "lifetime_ps": 54, "percent_of_heat": 3.3}, {"branch": 1, "at": "q = (0, 1/7, 1/5)", "equivalent_wavevectors": 4, "frequency_cm-1": 20, "speed_km_per_s": 2.2, "lifetime_ps": 26, "percent_of_heat": 2.7}, {"branch": 3, "at": "q = (0, 1/7, 1/5)", "equivalent_wavevectors": 4, "frequency_cm-1": 43, "speed_km_per_s": 4.7, "lifetime_ps": 5.3, "percent_of_heat": 2.4}, {"branch": 1, "at": "q = (1/3, 0, 0)", "equivalent_wavevectors": 2, "frequency_cm-1": 22, "speed_km_per_s": 2.7, "lifetime_ps": 19, "percent_of_heat": 2.2}, {"branch": 2, "at": "q = (1/3, 0, −1/5)", "equivalent_wavevectors": 2, "frequency_cm-1": 23, "speed_km_per_s": 2.9, "lifetime_ps": 16, "percent_of_heat": 2.1}, {"branch": 1, "at": "q = (1/3, 1/7, 0)", "equivalent_wavevectors": 4, "frequency_cm-1": 25, "speed_km_per_s": 2.2, "lifetime_ps": 18, "percent_of_heat": 2.1}], "heat_capacity_weighted_anharmonic_linewidth_percent_of_frequency": 6.8, "cubic_forces_at_classical_thermal_displacements_percent_of_harmonic": 24, "four_phonon_percent_of_heat_carrying_phonons_scattering": 12, "tunnelling_percent_of_conductivity": 26}, "ground_state": {"method": "r²SCAN", "program": "dft", "energy_above_hull_meV_per_atom": 0, "magnetic_order": "none"}, "notes_on_the_results": {"notes": ["The direction of the lowest principal value lies 7° from a.", "The conductivity would be 13% higher without four-phonon scattering, and unchanged in the relaxation-time approximation.", "Our own correction for the longest sound waves, which phono3py's mesh samples poorly, gives 13% of the conductivity.", "The grains' walls are taken to scatter every phonon. The conductivity in grains includes 0.35 W/(m K) of tunnelling, which was calculated again with the walls' scattering added to the modes' widths. The values by axis within one grain include tunnelling.", "Tunnelling isn't calculated again for the mean values without four-phonon scattering and with one isotope of each element, but is held at 0.35 W/(m K).", "By the fitted force constants, the lowest optical mode at Γ is 64 cm⁻¹, moving the atoms mostly along a, with 91% of its kinetic energy on Ba (62% on Ba2 and 28% on Ba1); and the lowest mode of the waves that double the cell, at q = (0, 0, 1/2), is 42 cm⁻¹, moving the atoms mostly along b, with 62% of its kinetic energy on Ba (42% on Ba2 and 21% on Ba1), 22% on Ge (15% on Ge2) and 16% on O. A mode can be low because its atoms are heavy, so these shares needn't show which atom is held most loosely.", "At 600 K its phonons are strongly damped. Heat then also shifts their frequencies, which is left out, and can change the value by a third or more.", "A separate calculation of its harmonic spectrum, by frozen waves, found no imaginary mode at its own wavevectors."]}, "run_times": {"this_property": ["Drawing of randomly displaced supercells: 3 s on 4 vCPUs (Intel Xeon).", "r²SCAN single point, 68 runs: from 10 s (120 atoms, 2 k-points) to 45 s (150 atoms, 4 k-points) on 16 vCPUs, summing to 21 min.", "r²SCAN single point, 6 runs (90 atoms, 1 k-point): 17 to 20 s each on 4 vCPUs (AMD EPYC), summing to 1.8 min.", "r²SCAN DFPT permittivity and Born charges with their ground state (30 atoms, 18 k-points, further k-points of its own for the field's response): 48 s on 16 vCPUs (AMD EPYC).", "phono3py and FourPhonon, phonon Boltzmann transport with three-phonon scattering and randomly sampled four-phonon processes, after a fit of force constants to given forces (30 atoms, 210 three-phonon q-points): 9.5 min on 16 vCPUs (AMD EPYC).", "Together these used 8.4 vCPU-hours."]}}